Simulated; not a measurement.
{"formula": "Ba2GaSnN", "space_group": "P2_1/m", "property": "plasma frequency and Fermi velocity", "method": {"name": "r²SCAN+rVV10", "program": "The DFT code and BoltzTraP2 26.3.1", "known_error": "In our tests on 28 metals, its plasma frequencies missed the measured ones by 13% in the median and were mostly too high, most of all in the magnets Fe and FeSn, at 1.7 and 2.6 times the measured."}, "notes": ["BoltzTraP2 interpolated the bands from 528 irreducible k-points. The sums over the Fermi surface are at 300 K, without spin–orbit coupling. The plasma frequency is Drude's, unscreened. All electrons are taken to have one mean free path λ, which isn't calculated. Correlations that make electrons heavier are left out."], "caution": "Some of these results are doubtful; see the notes after them.", "structure": {"cell": {"a": 7.396, "b": 4.38, "c": 9.488, "beta": 109.2}, "sites": [["Ba", "2e", 0.1926, 0.25, 0.3743], ["Ba", "2e", 0.199, 0.25, 0.9641], ["Ga", "2e", 0.5517, 0.25, 0.7611], ["Sn", "2e", 0.6641, 0.25, 0.2978], ["N", "2e", 0.8201, 0.25, 0.8319]], "relaxed_in": "r²SCAN+rVV10", "starting_structure": "a calculated one, made by putting other elements into a structure from the Materials Project or the Crystallography Open Database and relaxing it with the learned potential PET-OMat"}, "values": {"plasma_frequency_eV": 0.75, "rms_fermi_velocity_1e5_m_per_s": 2.92, "resistivity_times_mean_free_path_1e-16_ohm_m2": 285, "lowest_plasma_frequency_eV": 0.35, "highest_plasma_frequency_eV": 1.13, "resistivity_times_mean_free_path_along_best_axis_1e-16_ohm_m2": 143, "resistivity_times_mean_free_path_along_worst_axis_1e-16_ohm_m2": 876}, "ground_state": {"method": "r²SCAN+rVV10", "program": "dft", "energy_above_hull_meV_per_atom": 0, "magnetic_order": "none"}, "notes_on_the_results": {"notes": ["The plasma frequency is 1.13 eV along b, 0.53 at 15° from the normal to the ab plane and 0.35 at 15° from a, with a root mean square of 0.75. On their own k-mesh, these sums have 0.073 states per eV and atom at the Fermi level.", "The resistivity times λ is 143 × 10⁻¹⁶ Ω m² along b, 413 at 15° from the normal to the ab plane and 876 at 15° from a, with a harmonic mean of 285.", "In this method it has few carriers, whose number rests on a slight overlap of the bands, so these figures are only rough.", "The remaining notes are on the crystal's structure and ground state.", "The ground state's bands, in r²SCAN+rVV10, touch or overlap only slightly, and that functional can close a real gap."]}, "run_times": {"this_property": ["r²SCAN+rVV10 single point with band energies, 5 runs (10 atoms, 144 k-points): from 16 s (bands at 80 k-points) to 34 s (bands at 528 k-points) on 16 vCPUs (AMD EPYC), summing to 1.9 min.", "BoltzTraP2, band interpolation and Boltzmann transport, 3 runs (10 atoms, 4 bands): from 2 s (80 irreducible k-points) to 4 s (528 irreducible k-points) on 4 vCPUs (AMD EPYC), summing to 8 s.", "Together these used 31 vCPU-minutes."]}}